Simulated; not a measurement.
{"formula": "CeNiPuO6", "space_group": "P-31c", "property": "magnetic ground state among collinear orders", "method": {"name": "r²SCAN+U (U = 1 eV on Ce, 2.4 eV on Ni and 1 eV on Pu)", "program": "dft", "known_error": "On oxides and halides with a U in our tests, it told rightly whether a magnet has a net moment or is an antiferromagnet in 158 of 184, missed measured ordered moments by 0.3 μB on average, and gave an order to 10 of 11 that really have none."}, "notes": ["The moments are spins alone, and a site's is that within a sphere whose radius is about 0.4 of its atom's shortest bond.", "The values with spin–orbit coupling rest on a further run, with no atom moved and the spins started along c. All the others leave it out. A small change in an actinide's spin doesn't show that the coupling matters little.", "The moments on plutonium are the spins alone, without the orbital moment, which opposes the spin and is usually as large or larger. The real moments on plutonium, and their order, may be quite different, or they may vanish.", "In our tests on oxides, the gap in r²SCAN with a U missed measured ones by 0.5 eV on average, and was about as often too wide as too narrow.", "With spin–orbit coupling a gap in r²SCAN+U is usually too narrow, so it needn't be nearer the real one than the gap without."], "caution": "Some of these results are doubtful; see the notes after them.", "values": {"magnetic_order": "antiferromagnetic", "kind_of_order_is_decided_in_this_method": true, "net_moment_μB_per_formula_unit": 0.0, "site_moments_μB": {"Ni": [1.68, -1.68], "Pu": [2.15, -2.15], "O": [0.12, -0.12]}, "with_spin_orbit": {"sizes_of_spin_moments_μB": {"Ni": 1.67, "Pu": 1.99}}, "without_it_on_the_same_k_points": {"sizes_of_spin_moments_μB": {"Ni": 1.68, "Pu": 2.15}}, "list_of_orders": [{"order": "the ground state's order (spins opposed in all of the Ni–Pu pairs at 3.03 Å, none at 5.03 Å and all of the Ni–Ni pairs at 5.87 Å)", "energy_meV_per_magnetic_atom": -1.3}, {"order": "spins opposed in all of the Ni–Pu pairs at 3.03 Å, half at 5.03 Å and half of the Ni–Ni pairs at 5.87 Å", "energy_meV_per_magnetic_atom": -1.2}, {"order": "Ni opposed to Pu (spins opposed in all of the Ni–Pu pairs at 3.03 Å, all at 5.03 Å and none of the Ni–Ni pairs at 5.87 Å)", "energy_meV_per_magnetic_atom": -1.2}, {"order": "parallel spins", "energy_meV_per_magnetic_atom": 0}]}, "structure": {"cell": {"a": 5.249, "c": 10.065}, "sites": [["Ce", "2b", 0, 0, 0], ["Ni", "2c", "1/3", "2/3", 0.25], ["Pu", "2d", "2/3", "1/3", 0.25], ["O", "12i", 0.0002, 0.3472, 0.636]], "relaxed_in": "r²SCAN+U (U = 1 eV on Ce, 2.4 eV on Ni and 1 eV on Pu)", "starting_structure": "a calculated one from the Alexandria database"}, "ground_state": {"method": "r²SCAN+U", "program": "dft", "energy_above_hull_meV_per_atom": 164}, "notes_on_the_results": {"notes": ["By their coarse meshes of k-points, the list's energies can be several meV off.", "Spins are opposed in all of the Ni–Pu pairs at 3.03 Å. The spins form alternating (100) layers, 1.5 to 3.0 Å apart.", "This is the lowest state found from 15 collinear starts. The list's distances and energies, per Ni or Pu atom, are from rougher runs with fewer k-points, on the structure relaxed from parallel spins. With the full k-points, and relaxed only where that promised a gain, this state lies 1.3 meV per Ni or Pu atom below parallel spins. Relaxing this order promised next to no gain, so its structure is the one to which the parallel start relaxed. The list leaves out further states, from −0.2 up.", "The electrons with a U may settle in several states, and this is the lowest that a search found in this cell."]}}